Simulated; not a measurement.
{"formula": "BaLaAuSe3", "space_group": "P2_1/m", "property": "spin–orbit splittings at the band edges", "method": {"name": "r²SCAN with spin–orbit coupling", "program": "dft", "known_error": "In our tests on 11 semiconductors with no atom heavier than tellurium, r²SCAN's split-off energies were typically 5% under the measured ones (in Carrier and Wei, arXiv:cond-mat/0403409), while its gaps are usually too narrow, and its spin splittings have had only one test against measurement (Sakano et al., arXiv:1205.3005)."}, "notes": ["The bands, and so the gap, were made self-consistent with spin–orbit coupling, with no atom moved.", "The crystal has an inversion, which with time reversal keeps every level twofold, so no band's spins are split.", "Coordinates of k are in the reciprocal axes of the conventional cell."], "caution": "The crystal's structure or ground state is in some doubt; see the notes after the results.", "structure": {"cell": {"a": 8.911, "b": 4.311, "c": 9.505, "beta": 103.9}, "sites": [["Ba", "2e", 0.1906, 0.25, 0.2392], ["La", "2e", 0.6766, 0.25, 0.1695], ["Au", "2e", 0.0979, 0.25, 0.5861], ["Se", "2e", 0.0978, 0.25, 0.8657], ["Se", "2e", 0.5628, 0.25, 0.8409], ["Se", "2e", 0.7598, 0.25, 0.4901]], "relaxed_in": "r²SCAN+rVV10", "starting_structure": "a calculated one from the Alexandria database"}, "values": {"r²SCAN_gap_without_the_coupling_eV": 1.02, "r²SCAN_gap_with_the_coupling_eV": 0.98, "valence_top_at": "Γ", "conduction_bottom_at": "zone-boundary point k = (0, 0, 0.5)", "valence_spin_splitting_meV": 0, "valence_spin_splitting_coefficient_α_eV_Å": 0, "conduction_spin_splitting_meV": 0, "conduction_spin_splitting_coefficient_α_eV_Å": 0}, "ground_state": {"method": "r²SCAN+rVV10", "program": "dft", "energy_above_hull_meV_per_atom": 53, "magnetic_order": "none"}, "notes_on_the_results": {"notes": ["Without the coupling, neither edge is a threefold level that lies clear of the other bands, so no split-off energy is given.", "The remaining notes are on the crystal's structure and ground state.", "Another structure of this formula, one built by analogy with a form of BaGdAuSe₃, in space group Cmcm, lies 44 meV per atom below the crystal.", "At its size, the gap in r²SCAN+rVV10 is typically 20 to 40% too narrow, by our tests, and can be under half the real one."]}, "run_times": {"this_property": ["r²SCAN single point, 2 runs (12 atoms): 12 s (24 k-points) and 20 s (100 k-points) on 4 vCPUs.", "r²SCAN single point with band energies (12 atoms, 24 k-points, bands at 84 k-points): 11 s on 16 vCPUs (AMD EPYC).", "r²SCAN single point with band energies (12 atoms, 24 k-points, bands at 22 k-points): 12 s on 4 vCPUs (AMD EPYC).", "r²SCAN+SOC single point with band energies (12 atoms, 24 k-points, with a search for the band edges over many further k-points): 16 s on 16 vCPUs (AMD EPYC).", "Together these used 10 vCPU-minutes."]}}